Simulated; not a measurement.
{"formula": "WO3", "space_group": "P4/ncc", "property": "quasiparticle band gap", "method": {"name": "G₀W₀ from r²SCAN, without phonons or spin–orbit coupling, but for the values that name the coupling", "program": "dft", "known_error": "In our tests on 47 oxides of early transition metals, G₀W₀ from r²SCAN was nearly always too wide: by 0.3 eV on average against ten band gaps, and by 1.2 against 37 edges of absorption. With Ti, V or Cr that is probably partly because our basis is incomplete."}, "notes": ["For the gap with spin–orbit coupling, each band edge is moved as the coupling moves it in r²SCAN.", "The DFT code gives the quasiparticle levels, and our own scripts extrapolate them in plane waves and k-points and interpolate them onto a denser mesh of k-points.", "Coordinates of k are in the reciprocal axes of the conventional cell."], "caution": "Some of these results are doubtful; see the notes after them.", "structure": {"origin_choice": 2, "cell": {"a": 5.221, "c": 7.947}, "sites": [["W", "4c", 0.25, 0.25, 0.2141], ["O", "4c", 0.25, 0.25, 0.4953], ["O", "8f", 0.0441, 0.9559, 0.25]], "relaxed_in": "r²SCAN", "starting_structure": "a calculated one from the Materials Project"}, "values": {"band_gap_eV": 2.43, "gap_type": "indirect, but nearly direct", "valence_top_at": "near k = (0.21, 0.21, 0)", "conduction_bottom_at": "Γ", "least_direct_gap_eV": 2.45, "least_direct_gap_at": "Γ", "numerical_error_eV": 0.08, "quasiparticle_weight_at_valence_top": 0.72, "quasiparticle_weight_at_conduction_bottom": 0.79, "gap_between_the_same_states_in_r²SCAN_eV": 1.53, "gap_between_the_same_states_with_bare_exchange_eV": 10.9, "band_gap_with_spin_orbit_eV": 2.4, "gap_type_with_spin_orbit": "direct, or nearly so", "valence_top_with_spin_orbit_at": "Γ", "least_direct_gap_with_spin_orbit_eV": 2.4}, "measured": ["Measured on WO3 (P21/c): band gap 2.7 eV.", "Measured on WO3 (P21/c): band gap 2.8 eV (approximate).", "Measured on WO3 (P21/c): band gap 2.7 eV (n-type).", "Measured on WO3 (P21/c): smallest direct gap 3.5 eV (direct optical gap, photoelectrochemical)."], "ground_state": {"method": "r²SCAN", "program": "dft", "energy_above_hull_meV_per_atom": 5, "band_gap_eV": 1.53, "band_gap_with_spin_orbit_eV": 1.49, "magnetic_order": "none"}, "notes_on_the_results": {"notes": ["Other k-points, in another valley or along a flat band, lie so near an edge in energy that whether the gap is direct is too close to tell. Taken at face value, the valence band is 0.02 eV lower at Z than at a point near k = (0.21, 0.21, 0), and the conduction band is about as high at Z as at Γ.", "In r²SCAN the valence-band top is at Γ, where G₀W₀'s band is too near its own top to tell which is higher.", "On 32 k-points, with the screening and the empty bands cut off at 100 eV, G₀W₀'s gap is an unconverged 2.14 eV. Extrapolating the mesh, from 16 and 32 points, changes that by +0.04 eV. Extrapolating the basis, by runs with harder PAW files and cutoffs of up to 260 eV on a coarser mesh, and by a remainder that is fitted to higher cutoffs in small cells, changes it by +0.24 eV. An edge lies between the mesh's points, where the correction is interpolated. The numerical error is about ±0.08 eV, mostly from the basis.", "The remaining notes are on the crystal's structure and ground state.", "The crystal lies 5 meV per atom above another structure of this formula, a measured one (COD 2106293) in space group P-1."]}, "run_times": {"this_property": ["G₀W₀@r²SCAN quasiparticle energies with their ground state, 5 runs (16 atoms): from 14 s (4 k-points, 556 bands, 100 eV screening cutoff) to 57 s (4 k-points, 1,135 bands, 165 eV screening cutoff) on 4 vCPUs (AMD EPYC), summing to 3.1 min.", "G₀W₀@r²SCAN quasiparticle energies with their ground state (16 atoms, 4 k-points, 2,154 bands, 260 eV screening cutoff): 38 s on 16 vCPUs (AMD EPYC).", "r²SCAN+SOC single point with band energies (16 atoms, 36 k-points, with a search for the band edges over many further k-points): 9 s on 16 vCPUs (AMD EPYC).", "Together these used 25 vCPU-minutes."]}}